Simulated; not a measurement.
{"formula": "Ce2AlGe6", "space_group": "C2/m", "property": "orbital make-up of the electronic states", "method": {"name": "r²SCAN, with Löwdin's projections of the states", "program": "our DFT code", "known_error": "In our tests on 61 crystals, our DFT code and VASP agreed within 0.05 eV on a centre and 1 point on a share nine times in ten, but another choice of orbitals often changes a share by 10 to 60% of itself, and typically moves a centre by 0.1 eV, or by 0.3 for an early metal's d and 0.7 for a metal's p."}, "notes": ["Our DFT code projects the states on free atoms' orbitals, made orthogonal by Löwdin's method, and our own script averages over energy, so counts and shares are approximate.", "A shell's centre is the mean energy of the middle 80% of its filled states, over all its element's atoms, and its marks are the means around their 10% and 90% points. Its count includes its share of the bonds, so a formally empty shell has one too.", "Energies are from the Fermi level, and states are counted down to −12 eV, or −17 for Ce 5d, Al 3p, Ge 4s and Ge 4p. A shell may have gaps between its marks, so its centre is a mean and needn't be a level. Weight in a distant band can pull a mark far out, and the centre too.", "Densities of states are of both spins, and are converged to about 5%, except beside narrow peaks and in dips. Those at the Fermi level are averaged over about 0.1 eV, so beside a steep edge they take in its tail.", "The rest of the states lies in shells that aren't named, such as most elements' outer s, or in no orbital, as between the atoms. Most metals' empty p shells aren't projected on, so their neighbours' counts and shares take in part of that weight.", "The d shell of Ce is wide enough to take in part of the neighbours' states, so its weight in the filled states and at the Fermi level can be too high.", "These states are calculated without spin–orbit coupling, which would split Ce 4f.", "The remaining notes are on the crystal's structure and ground state.", "r²SCAN leaves the 4f electron of trivalent Ce at the Fermi level, which can make an insulator a metal. A partly filled 4f shell has several states in r²SCAN, and a calculation can end in one that is up to 0.1 eV per atom above the lowest.", "r²SCAN can give a metal moments that are too large, or that the real one lacks, and can choose the wrong order."], "caution": "The crystal's structure or ground state is in some doubt; see the notes after the results.", "values": {"filled_shells": {"Ce 5d": {"electrons_per_atom": 2.2, "centre_eV": -2.92, "lower_mark_eV": -8.6, "upper_mark_eV": -0.6}, "Ce 4f": {"electrons_per_atom": 1.2, "centre_eV": -0.43, "lower_mark_eV": -1.7, "upper_mark_eV": -0.1}, "Al 3p": {"electrons_per_atom": 1.9, "centre_eV": -4.91, "lower_mark_eV": -10.5, "upper_mark_eV": -1.7}, "Ge 4s": {"electrons_per_atom": 1.3, "centre_eV": -8.84, "lower_mark_eV": -11.6, "upper_mark_eV": -4.3}, "Ge 4p": {"electrons_per_atom": 2.7, "centre_eV": -3.39, "lower_mark_eV": -8.3, "upper_mark_eV": -1.2}}, "states_at_the_fermi_level_per_eV_per_atom": 0.38, "mean_states_per_eV_per_atom_in_ranges_from_the_fermi_level": {"−1.5 to 0 eV": 0.41, "−0.3 to 0 eV": 0.47, "0 to 0.3 eV": 0.44, "0 to 1.5 eV": 1.43}, "shares_at_the_fermi_level_percent": {"Ce 4f": 38, "Ge 4p": 25, "Ce 5d": 23, "Ge 4s": 7, "Al 3p": 2, "the rest": 4}, "states_at_the_fermi_level_per_eV_per_atom_of_its_element": {"Ce 5d": 0.4, "Ce 4f": 0.65, "Al 3p": 0.073, "Ge 4s": 0.042, "Ge 4p": 0.14}}, "structure": {"cell": {"a": 8.365, "b": 8.759, "c": 10.72, "beta": 101.49}, "sites": [["Ce", "8j", 0.0858, 0.2483, 0.3362], ["Al", "4i", 0.1993, 0, 0.8029], ["Ge", "4i", 0.0697, 0, 0.1134], ["Ge", "4i", 0.1462, 0, 0.5624], ["Ge", "4i", 0.3622, 0, 0.4192], ["Ge", "4i", 0.4893, 0, 0.114], ["Ge", "8j", 0.22, 0.2874, 0.8861]], "relaxed_in": "r²SCAN", "starting_structure": "a calculated one from the Materials Project"}, "ground_state": {"method": "r²SCAN", "program": "our DFT code", "energy_above_hull_meV_per_atom": 0, "magnetic_order": "antiferromagnetic", "kind_of_order_is_decided_in_this_method": false}, "notes_on_the_results": {"notes": ["Within 1.5 eV of the Fermi level the density of states, per eV and atom and averaged over about 0.1 eV, is highest (4.06) at the upper end of that range. Within 1.5 eV of the Fermi level it is lowest (0.20) at −0.85 eV.", "The remaining notes are on the crystal's structure and ground state.", "The magnetic order is undecided, since the lowest states are too close to rank with confidence."]}, "run_times": {"this_property": ["Our DFT code, r²SCAN single point with density of states (36 atoms, 108 k-points, 484-point k-mesh for the density of states, spin-polarised): 16 min on 16 vCPUs (AMD EPYC)."]}}